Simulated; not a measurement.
{"formula": "SnC5ONH4SCl", "space_group": "P-1", "property": "refractive index and optical absorption", "method": {"name": "r²SCAN+rVV10 by independent particles, moved to HSE06's gap, without excitons, local fields, phonons or spin–orbit coupling", "program": "dft", "known_error": "In our tests on three crystals of molecules or rare-gas atoms the refractive index was 6 to 9% too high, partly because their relaxed cells are denser than the measured ones."}, "notes": ["Local fields, which are strong in a molecule or a molecular ion, would lower the index most along its bonds, and can halve the birefringence, though they hardly changed a carbonate's.", "The onsets rest on HSE06's gap, which is too narrow in such crystals, and leave out excitons, which lower a real edge and so take back much of that error, or reverse it. In our two tests, that gap lay 0.3 and 0.4 eV above the measured edge of absorption.", "Coordinates of k are in the reciprocal axes of the conventional cell.", "The remaining notes are on the crystal's structure and ground state.", "In a crystal of molecules, the gap in r²SCAN+rVV10 was typically 35 to 45% narrower than by G₀W₀ in our tests."], "structure": {"cell": {"a": 5.775, "b": 7.457, "c": 9.275, "alpha": 79.6, "beta": 74.41, "gamma": 83.49}, "sites": [["N", "2i", 0.1293, 0.0284, 0.176], ["H", "2i", 0.1049, 0.3572, 0.8821], ["H", "2i", 0.3265, 0.6206, 0.9692], ["H", "2i", 0.3916, 0.1273, 0.9876], ["H", "2i", 0.4544, 0.8339, 0.7276], ["Sn", "2i", 0.2219, 0.7202, 0.4354], ["C", "2i", 0.0426, 0.2691, 0.989], ["C", "2i", 0.1055, 0.9691, 0.741], ["C", "2i", 0.2026, 0.1437, 0.0443], ["C", "2i", 0.1976, 0.7202, 0.9283], ["C", "2i", 0.2693, 0.8379, 0.7943], ["O", "2i", 0.2978, 0.9097, 0.22], ["S", "2i", 0.194, 0.1244, 0.5785], ["Cl", "2i", 0.1833, 0.4606, 0.2947]], "relaxed_in": "r²SCAN+rVV10", "starting_structure": "a measured one from the Crystallography Open Database"}, "values": {"refractive_index_at_long_wavelengths": 2.02, "electronic_permittivity": 4.07, "refractive_index_at_589_nm": 2.11, "refractive_index_at_589_nm_by_polarisation": {"at 41° from c": 1.86, "at 28° from a": 2.19, "at 49° from b": 2.26}, "birefringence_at_long_wavelengths": 0.348, "birefringence_at_589_nm": 0.404, "abbe_number": 14, "onset_of_direct_absorption_at_1_per_μm_eV": 3.45, "onset_above_band_gap_eV": 0.12, "onset_of_direct_absorption_at_10_per_μm_eV": 3.7, "direct_absorption_at_589_nm_per_μm": 0, "efficiency_of_an_ideal_solar_cell_0.5_μm_thick_by_direct_absorption_percent": 1.4}, "ground_state": {"method": "r²SCAN+rVV10", "program": "dft", "energy_above_hull_meV_per_atom": 376, "magnetic_order": "none"}, "notes_on_the_results": {"notes": ["Every transition is moved up by 0.66 eV, which makes the least direct gap 3.42 eV, as in HSE06. The band gap in HSE06 is 3.33 eV, and without phonons nothing is absorbed between the two.", "The transition across r²SCAN+rVV10's least direct gap, at a point near k = (0.4, 0.38, 0.44), is weak: its Kane energy 2|p|²/m is 0.10 eV, as a mean over polarisations. The first transition at that point whose mean Kane energy is 1 eV or more lies 1.10 eV higher.", "Some polarisation reaches 1 per μm at 3.42 eV, and at 3.66 eV all of them do, a spread of 0.24 eV. The first polarisation lies at 43° from a and the last at 38° from c, 70° apart.", "Up to 10 eV, the mean ε₂, smoothed by 0.1 eV, has peaks of 6.9 at 5.0 eV and 3.7 at 6.4 eV."]}, "run_times": {"this_property": ["HSE06 single point with band energies (28 atoms, 32 k-points, bands at 7 k-points): 21 s on 32 vCPUs (AMD EPYC).", "r²SCAN+rVV10 single point with independent-particle optics (28 atoms, 60 k-points, 144 bands, k·p interpolation between the k-points): 18 s on 16 vCPUs (AMD EPYC).", "r²SCAN+rVV10 single point with independent-particle optics (28 atoms, 60 k-points, 1 k-point for the optics, 44 empty bands): 20 s on 16 vCPUs (AMD EPYC).", "Together these used 21 vCPU-minutes."]}}